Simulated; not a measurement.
{"series": "Responses to fields and strains: ZrO2 with 2 X on cation sites, 2 Gd on cation sites and 2 anion vacancies, in a cell of 32 formula units, stress-free", "what_changes": "the element X", "about": "These values are gathered from the members' own records, and the series may have further members that aren't given here. A pair of members is compared in the methods that have both. The methods disagree on it if two put it in opposite orders, each by more than any stated margin, and it's otherwise too close to tell if one is within that margin. Signs are counted likewise. A percentage is null where the mean size is within the margin. Agreement between methods doesn't show that they're right.", "quantities": [{"quantity": "the polar phase's mean static permittivity", "methods_and_checks": ["DFT, for one domain at 0 K, from structures that the learned potential PET-MAD proposed. Each functional has its own relaxations. Against measurements, the static permittivity of stress-free cells in r²SCAN+rVV10 had errors of −31 to +145% (8 values) in HfO2 and its alloys and −11 to +27% (6 values) in ZrO2 and its alloys."], "members": [{"member": "La", "note": "In every method the polar cell lies 30 to 31% of the way from the pure phase to the tetragonal phase, so its piezoelectric constants can be far from an undistorted one's. The polar phase's ions don't respond linearly to fields of ±1 MV/cm in r²SCAN+rVV10, so its linear values may hold only for much smaller ones.", "r²SCAN+rVV10": 30.7, "r²SCAN": 29.2, "PBEsol": 32.3, "HSE06": 27.7}, {"member": "Al", "note": "Its own record lists a doubt. Of two searches for the stress-free polar phase, before any neutral vacancy was added, the less distorted cell was kept, which lay 14% of the way to another phase or variant. The other, at 27%, was 7 meV per formula unit lower in r²SCAN+rVV10.", "r²SCAN+rVV10": 25.5, "r²SCAN": 26.5, "PBEsol": 26.6, "LDA": 25.2, "HSE06": 25.9}, {"member": "Y", "note": "Its own record lists a doubt. Of two searches for the stress-free polar phase, before any neutral vacancy was added, the less distorted cell was kept, which lay 16% of the way to another phase or variant. The other, at 28%, was 18 meV per formula unit lower in r²SCAN+rVV10.", "r²SCAN+rVV10": 26.3, "r²SCAN": 26.5, "PBEsol": 27.3, "LDA": 30.7, "HSE06": 25.4}], "agreement": {"margin": 0.3, "all methods": {"on_each_member's_sign": {"agree": 3, "disagree": 0}, "on_each_pair's_order": {"agree": 2}}, "r²SCAN against r²SCAN+rVV10": {"on_each_member's_sign": {"agree": 3, "disagree": 0}, "on_each_pair's_order": {"agree": 2, "disagree": 0}, "mean_difference": -0.1, "mean_absolute_difference_as_percent_of_the_mean_size": 3.3, "mean_absolute_difference_in_changes_between_members_as_percent_of_their_mean_size": 48.1}, "PBEsol against r²SCAN+rVV10": {"on_each_member's_sign": {"agree": 3, "disagree": 0}, "on_each_pair's_order": {"agree": 3, "disagree": 0}, "mean_difference": 1.23, "mean_absolute_difference_as_percent_of_the_mean_size": 4.5, "mean_absolute_difference_in_changes_between_members_as_percent_of_their_mean_size": 11.5}, "HSE06 against r²SCAN+rVV10": {"on_each_member's_sign": {"agree": 3, "disagree": 0}, "on_each_pair's_order": {"agree": 2}, "mean_difference": -1.17, "mean_absolute_difference_as_percent_of_the_mean_size": 5.2, "mean_absolute_difference_in_changes_between_members_as_percent_of_their_mean_size": 65.4}, "LDA against r²SCAN+rVV10": {"on_each_member's_sign": {"agree": 2, "disagree": 0}, "on_each_pair's_order": {"disagree": 0}, "mean_difference": 2.05, "mean_absolute_difference_as_percent_of_the_mean_size": 9.1, "mean_absolute_difference_in_changes_between_members_as_percent_of_their_mean_size": 587.5}}}, {"quantity": "the polar phase's e33, in C/m²", "methods_and_checks": ["DFT, for one domain at 0 K, from structures that the learned potential PET-MAD proposed. Each functional has its own relaxations. Signs are for an axis along the polarisation, as counted from the fluorite structure. This quantity wasn't checked against measurements in HfO2 or ZrO2."], "members": [{"member": "La", "note": "In every method the polar cell lies 30 to 31% of the way from the pure phase to the tetragonal phase, so its piezoelectric constants can be far from an undistorted one's. The polar phase's ions don't respond linearly to fields of ±1 MV/cm in r²SCAN+rVV10, so its linear values may hold only for much smaller ones.", "r²SCAN": -0.19, "PBEsol": 0.31, "HSE06": -0.09}, {"member": "Al", "note": "Its own record lists a doubt. Of two searches for the stress-free polar phase, before any neutral vacancy was added, the less distorted cell was kept, which lay 14% of the way to another phase or variant. The other, at 27%, was 7 meV per formula unit lower in r²SCAN+rVV10.", "r²SCAN": -1.9, "PBEsol": -1.96, "LDA": -2.28, "HSE06": -1.87}, {"member": "Y", "note": "Its own record lists a doubt. Of two searches for the stress-free polar phase, before any neutral vacancy was added, the less distorted cell was kept, which lay 16% of the way to another phase or variant. The other, at 28%, was 18 meV per formula unit lower in r²SCAN+rVV10.", "r²SCAN": -0.83, "PBEsol": -0.95, "LDA": -0.7, "HSE06": -0.72}]}, {"quantity": "the polar phase's d33 with its plane clamped, in pm/V", "methods_and_checks": ["DFT, for one domain at 0 K, from structures that the learned potential PET-MAD proposed. Each functional has its own relaxations. Signs are for an axis along the polarisation, as counted from the fluorite structure. This quantity wasn't checked against measurements in HfO2 or ZrO2."], "members": [{"member": "La", "note": "In every method the polar cell lies 30 to 31% of the way from the pure phase to the tetragonal phase, so its piezoelectric constants can be far from an undistorted one's. The polar phase's softest strain has a modulus of 27 GPa in r²SCAN+rVV10, 43 GPa in r²SCAN, 26 GPa in PBEsol and 45 GPa in HSE06, so the constants d that involve it are uncertain. The polar phase's ions don't respond linearly to fields of ±1 MV/cm in r²SCAN+rVV10, so its linear values may hold only for much smaller ones.", "r²SCAN": 0.2, "PBEsol": 3.0, "HSE06": 0.39}, {"member": "Al", "note": "Its own record lists a doubt. Of two searches for the stress-free polar phase, before any neutral vacancy was added, the less distorted cell was kept, which lay 14% of the way to another phase or variant. The other, at 27%, was 7 meV per formula unit lower in r²SCAN+rVV10.", "r²SCAN": -5.71, "PBEsol": -6.2, "LDA": -7.19, "HSE06": -5.45}, {"member": "Y", "note": "Its own record lists a doubt. Of two searches for the stress-free polar phase, before any neutral vacancy was added, the less distorted cell was kept, which lay 16% of the way to another phase or variant. The other, at 28%, was 18 meV per formula unit lower in r²SCAN+rVV10.", "r²SCAN": -2.19, "PBEsol": -2.59, "LDA": -1.74, "HSE06": -1.86}]}, {"quantity": "the tetragonal phase's mean static permittivity", "methods_and_checks": ["DFT, for one domain at 0 K, from structures that the learned potential PET-MAD proposed. Each functional has its own relaxations. Against measurements, the static permittivity of stress-free cells in r²SCAN+rVV10 had errors of −31 to +145% (8 values) in HfO2 and its alloys and −11 to +27% (6 values) in ZrO2 and its alloys."], "members": [{"member": "La", "r²SCAN+rVV10": 35.3, "r²SCAN": 45.1, "PBEsol": 37.2, "LDA": 32.3, "HSE06": 41.4}, {"member": "Al", "r²SCAN+rVV10": 32.7, "r²SCAN": 34.3, "PBEsol": 35.2, "LDA": 32.6, "HSE06": 33.5}, {"member": "Y", "note": "In r²SCAN and HSE06 the tetragonal cell has distorted with the cell's own period, and only 67% of the Hf and Zr that could have eight bonds keep them. That can halve its permittivity. The other methods are in a less distorted form.", "r²SCAN+rVV10": 34.5, "r²SCAN": 35.2, "PBEsol": 36.3, "LDA": 33.2, "HSE06": 32.8}], "agreement": {"margin": 0.3, "all methods": {"on_each_member's_sign": {"agree": 3, "disagree": 0}, "on_each_pair's_order": {"agree": 0, "disagree": 2}}, "r²SCAN against r²SCAN+rVV10": {"on_each_member's_sign": {"agree": 3, "disagree": 0}, "on_each_pair's_order": {"agree": 3, "disagree": 0}, "mean_difference": 4.03, "mean_absolute_difference_as_percent_of_the_mean_size": 11.8, "mean_absolute_difference_in_changes_between_members_as_percent_of_their_mean_size": 350.0}, "PBEsol against r²SCAN+rVV10": {"on_each_member's_sign": {"agree": 3, "disagree": 0}, "on_each_pair's_order": {"agree": 3, "disagree": 0}, "mean_difference": 2.07, "mean_absolute_difference_as_percent_of_the_mean_size": 6.0, "mean_absolute_difference_in_changes_between_members_as_percent_of_their_mean_size": 26.9}, "LDA against r²SCAN+rVV10": {"on_each_member's_sign": {"agree": 3, "disagree": 0}, "mean_difference": -1.47, "mean_absolute_difference_as_percent_of_the_mean_size": 4.3, "mean_absolute_difference_in_changes_between_members_as_percent_of_their_mean_size": 111.5}, "HSE06 against r²SCAN+rVV10": {"on_each_member's_sign": {"agree": 3, "disagree": 0}, "on_each_pair's_order": {"agree": 2}, "mean_difference": 1.73, "mean_absolute_difference_as_percent_of_the_mean_size": 8.4, "mean_absolute_difference_in_changes_between_members_as_percent_of_their_mean_size": 300.0}}}, {"quantity": "the monoclinic phase's mean static permittivity", "methods_and_checks": ["DFT, for one domain at 0 K, from structures that the learned potential PET-MAD proposed. Each functional has its own relaxations. Against measurements, the static permittivity of stress-free cells in r²SCAN+rVV10 had errors of −31 to +145% (8 values) in HfO2 and its alloys and −11 to +27% (6 values) in ZrO2 and its alloys."], "members": [{"member": "La", "r²SCAN+rVV10": 20.7, "r²SCAN": 21.1, "PBEsol": 21.4, "LDA": 20.1, "HSE06": 20.2}, {"member": "Al", "r²SCAN+rVV10": 19.7, "r²SCAN": 19.8, "PBEsol": 20.5, "LDA": 19.2, "HSE06": 19.1}, {"member": "Y", "r²SCAN+rVV10": 19.4, "r²SCAN": 19.9, "PBEsol": 20.4, "LDA": 19.1, "HSE06": 19.2}], "agreement": {"margin": 0.2, "all methods": {"on_each_member's_sign": {"agree": 3, "disagree": 0}, "on_each_pair's_order": {"agree": 2, "disagree": 0}}, "r²SCAN against r²SCAN+rVV10": {"on_each_member's_sign": {"agree": 3, "disagree": 0}, "on_each_pair's_order": {"agree": 2, "disagree": 0}, "mean_difference": 0.333, "mean_absolute_difference_as_percent_of_the_mean_size": 1.7, "mean_absolute_difference_in_changes_between_members_as_percent_of_their_mean_size": 30.8}, "PBEsol against r²SCAN+rVV10": {"on_each_member's_sign": {"agree": 3, "disagree": 0}, "on_each_pair's_order": {"agree": 2, "disagree": 0}, "mean_difference": 0.833, "mean_absolute_difference_as_percent_of_the_mean_size": 4.2, "mean_absolute_difference_in_changes_between_members_as_percent_of_their_mean_size": 23.1}, "LDA against r²SCAN+rVV10": {"on_each_member's_sign": {"agree": 3, "disagree": 0}, "on_each_pair's_order": {"agree": 2, "disagree": 0}, "mean_difference": -0.467, "mean_absolute_difference_as_percent_of_the_mean_size": 2.3, "mean_absolute_difference_in_changes_between_members_as_percent_of_their_mean_size": 23.1}, "HSE06 against r²SCAN+rVV10": {"on_each_member's_sign": {"agree": 3, "disagree": 0}, "on_each_pair's_order": {"agree": 2, "disagree": 0}, "mean_difference": -0.433, "mean_absolute_difference_as_percent_of_the_mean_size": 2.2, "mean_absolute_difference_in_changes_between_members_as_percent_of_their_mean_size": 30.8}}}]}